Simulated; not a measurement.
{"formula": "C15H13Cl3EuN3O", "space_group": "P-1", "property": "Bader charges", "method": {"name": "r²SCAN+rVV10, with Bader's analysis of the density", "program": "our DFT code", "known_error": "In our tests on over 100 crystals, our DFT code's and VASP's mean charges of an element differed by 0.01 e in the median, and by about 0.3 e at most, in perchlorates, where our DFT code's match a calculation with all the electrons."}, "notes": ["Sites are numbered by element in the order of the structure's list, and are given only where an element's atoms differ by 0.05 e or more.", "A Bader charge is not an oxidation state: in a salt it's usually smaller, and in an alloy it also counts how the atoms share the space.", "Our own script averages the atoms' charges, and gives any maximum of the density on a bond between two like atoms of a non-metal or metalloid to those atoms.", "The remaining notes are on the crystal's structure and ground state.", "r²SCAN puts Eu's filled 4f levels too high, which narrows the gap of a compound of divalent Eu or closes it, and its volume can be 5% too small. It also binds trivalent Eu too weakly, by about 0.6 eV for each Eu atom beyond its usual error, in our test against measurement.", "Beside the open 4f shell of trivalent Ce, Eu or Yb, the gap in r²SCAN+rVV10 usually opens at the 4f levels, and was 4 to 8 times too narrow in our tests on five oxides.", "r²SCAN+rVV10 can choose the wrong magnetic order, or give one to a crystal that really has none."], "caution": "The crystal's structure or ground state is in some doubt; see the notes after the results.", "values": {"mean_charges_e": {"N": -1.33, "H": 0.18, "Eu": 2.08, "C": 0.2, "O": -1.24, "Cl": -0.73}, "charges_of_unlike_sites_e": {"H1": 0.61, "H2": 0.1, "H3": 0.61, "H4": 0.1, "H5": 0.11, "H6": 0.1, "H7": 0.12, "H8": 0.07, "H9": 0.1, "H10": 0.09, "H11": 0.11, "H12": 0.09, "H13": 0.1, "C1": 0.53, "C2": -0.01, "C3": 0.55, "C4": -0.03, "C5": -0.02, "C6": 0.54, "C7": -0.03, "C8": 0.54, "C9": -0.02, "C10": -0.01, "C11": 0.53, "C12": -0.03, "C13": 0.52, "C14": -0.02, "C15": -0.03}, "mean_basin_volumes_Å3": {"N": 13.5, "H": 5.4, "Eu": 16.0, "C": 10.2, "O": 16.4, "Cl": 32.2}}, "structure": {"cell": {"a": 9.683, "b": 9.816, "c": 10.015, "alpha": 94.79, "beta": 109.42, "gamma": 113.21}, "sites": [["N", "2i", 0.1298, 0.3565, 0.2153], ["N", "2i", 0.2043, 0.7528, 0.8854], ["N", "2i", 0.332, 0.8055, 0.6822], ["H", "2i", 0.0414, 0.9196, 0.394], ["H", "2i", 0.0456, 0.3018, 0.8548], ["H", "2i", 0.168, 1.0329, 0.5395], ["H", "2i", 0.161, 0.6819, 0.1962], ["H", "2i", 0.2038, 0.0441, 0.2218], ["H", "2i", 0.3031, 0.8092, 0.4704], ["H", "2i", 0.3108, 0.0883, 0.0299], ["H", "2i", 0.3418, 0.3902, 0.9448], ["H", "2i", 0.3576, 0.4334, 0.3807], ["H", "2i", 0.4004, 0.0982, 0.4788], ["H", "2i", 0.4091, 0.1678, 0.8943], ["H", "2i", 0.4584, 0.7563, 0.2765], ["H", "2i", 0.5069, 0.4694, 0.219], ["Eu", "2i", 0.0296, 0.7275, 0.62], ["C", "2i", 0.0431, 0.3249, 0.0702], ["C", "2i", 0.1169, 0.3336, 0.971], ["C", "2i", 0.1334, 0.7179, 0.9808], ["C", "2i", 0.2217, 0.7173, 0.123], ["C", "2i", 0.2846, 0.3841, 0.0222], ["C", "2i", 0.292, 0.4079, 0.2634], ["C", "2i", 0.3341, 0.0857, 0.2491], ["C", "2i", 0.3655, 0.7935, 0.9294], ["C", "2i", 0.375, 0.4255, 0.1715], ["C", "2i", 0.387, 0.758, 0.1677], ["C", "2i", 0.3922, 0.8316, 0.5795], ["C", "2i", 0.3949, 0.1123, 0.1418], ["C", "2i", 0.437, 0.8308, 0.8205], ["C", "2i", 0.4429, 0.1158, 0.3917], ["C", "2i", 0.4611, 0.7983, 0.071], ["O", "2i", 0.1213, 0.9257, 0.4882], ["Cl", "2i", 0.0044, 0.568, 0.3581], ["Cl", "2i", 0.0859, 1.0005, 0.7818], ["Cl", "2i", 0.2589, 0.2881, 0.5662]], "relaxed_in": "r²SCAN+rVV10", "starting_structure": "a measured one from the Crystallography Open Database"}, "ground_state": {"method": "r²SCAN+rVV10", "program": "our DFT code", "energy_above_hull_meV_per_atom": 204, "magnetic_order": "ferromagnetic", "kind_of_order_is_decided_in_this_method": false}, "notes_on_the_results": {"notes": ["The remaining notes are on the crystal's structure and ground state.", "Its Eu has a moment of about 6 μB, which marks it as trivalent, or nearly so. The real trivalent ion has no moment in its ground state, since its orbital moment, which is left out here, cancels its spin. r²SCAN+rVV10 also puts its one empty majority-spin 4f level at or just above the Fermi level, which closes any real gap or makes it far too narrow.", "The magnetic order is undecided, since the lowest states are too close to rank with confidence."]}, "run_times": {"this_property": ["Our DFT code, r²SCAN+rVV10 single point with Bader charges (72 atoms, 4×4×4 k-mesh, spin-polarised): 5.3 min on 16 vCPUs (AMD EPYC)."]}}